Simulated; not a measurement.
{"material": "Al on AlGaSb₂(001)", "family": "semiconductors under one contact", "design": {"semiconductor": "AlGaSb2", "face": "(001)", "contact": "Al"}, "name": "Al on AlGaSb₂(001)", "semiconductor": "AlGaSb2", "semiconductor_face": "(001)", "contact": "Al", "contact_structure": "fcc", "contact_space_group": "Fm-3m", "spin": "none, so any magnetic order is left out", "terminating_element": null, "segregated_element": null, "method": "Periodic cells of alternating semiconductor and contact, each with two interfaces and its own orientation of the contact, which takes the strain. The learned potential PET-MAD chose each cell's endings and arrangement. Our DFT code then relaxed all but the semiconductor's middle in r²SCAN (with that build's own PAW datasets, at 480 eV). That build's own runs of the bulk crystals set its energies and levels against tables of the crystals' lattices, energies of formation and HSE06 band edges. Those tables and the comparison with measurements were made beforehand, with older builds of our DFT code. A barrier joins r²SCAN's Fermi level to the bulk's HSE06 band edges through the electrostatic potential in that middle, with spin–orbit coupling in the valence edge. It and the interface energy are means of the cell's two interfaces. The interface energy is against the bulk semiconductor and the strained contact, whose strain energy is the learned potential's, at the chemical potentials given, which are in the middle of any range that is left free, and against the pure element for any added atoms. That with no reservoir has each cell at the potentials that favour it least, of those that the two crystals allow with the difference between the two mixed elements held as given. A relaxation has settled once its forces are under 0.12 eV/Å and the next step promises under 0.03 eV, or once they are under 0.35 eV/Å and two steps have gained under 0.03 eV.", "check_against_measurements": {"summary": "The calculated electron barriers were compared with 84 published values, for cleanly laid metals and a few silicides on 16 semiconductors, and their difference between two semiconductors under one contact was 0.42 eV off (root mean square), or 0.38 eV without two partly finished cases. Diamond, SiC, GaN and ZnO were then set aside, as their barriers had been 0.6 to 1.2 eV off in separate checks of changing the contact, and on the other eleven it was 0.30 eV off, against 0.58 eV for predicting none, with barriers that were 0.16 eV too low on average, and nearly 0.4 eV on ZnS, ZnTe and CdTe. The difference between two contacts on one III–V crystal was worse than predicting none, and so was that between two nitrides or other such compounds on Si or Ge. On Ge, counting a later comparison, six of the seven contacts that were calculated under 0.35 eV measure 0.49 to 0.60. The ordered alloys, InAs, GaSb, AlSb, AlP, BP, BAs, BeTe, CdSe, the polar faces of CdS, compound contacts on any of these but Si and Ge, hole barriers, interface energies and the effect of changing the face are unchecked.", "properties": {"electron barrier": {"bar": "missed, with an error in a change of 0.42 eV, against a bar of 0.40 and 1.50 for predicting no change, once two partly finished cases are counted", "least_change_taken_as_resolved": "0.45 eV"}}, "failed": {"a barrier's change between two contacts on one III–V crystal": "an error in a change of 0.22 eV, against a bar of 0.40 and 0.17 for predicting no change", "a barrier's change between two nitrides or other such compounds on Si or Ge": "an error in a change of 0.36 eV, against a bar of 0.40 and 0.26 for predicting no change"}}, "notes": ["every interface is clean and at 0 K; the search lets the outer 3 to 4 Å of each crystal mix, which for a reactive metal can take up most or all of the contact, as that may be only 11 Å thick", "the search is short and can miss the lowest arrangement, and the barriers have no image lowering or band bending", "the k-mesh is shifted to leave out the zone's centre, so states at a band's very edge aren't sampled; a negative barrier means that the Fermi level lies in the band, and its size is rough", "VASP supplied the band edges' small steps from the k-mesh to the true extrema, and the spin–orbit shift", "the two mixed elements' chemical potentials differ as the energies of formation of AlSb and GaSb do, or as nearly as the contact allows", "AlGaSb₂ is an ordered crystal, which stands for the alloy with equal parts", "a parent compound's calculated gap is 0.2 to 0.4 eV too narrow, so this crystal's is probably narrower than the real alloy's"], "caution": "Some of these results are doubtful; see the notes after them.", "electron_barrier_eV": 0.54, "hole_barrier_eV": 0.31, "hse06_band_gap_eV": 0.85, "interface_energy_J_per_m2": 0.88, "interface_energy_with_no_reservoir_J_per_m2": 0.88, "values_are": "means over the cells", "cells_without_a_result": 0, "barrier_standard_error_eV": 0.08, "barrier_standard_error_is": "from the 0.14 eV by which such a contact's cells usually scatter", "chemical_potentials_against_the_elements_eV": {"Al": 0.0, "Ga": 0.0, "Sb": -0.5}, "cells": [{"contact_face": "(100)", "contact_strains_percent": [-2.4, -2.4], "area_angstrom2": 38.0, "formula": "Al41Ga13Sb16", "electron_barrier_eV": 0.6, "hole_barrier_eV": 0.25, "interface_energy_J_per_m2": 0.93, "rough_electron_barriers_at_the_semiconductors_upper_and_lower_faces_from_the_field_in_its_middle_eV": [0.55, 0.65], "k_mesh": [4, 4, 1], "largest_force_eV_per_angstrom": 0.087, "relaxation_settled": true, "thickest_mixed_layer_angstrom": 0.0, "contact_atoms": 33, "contact_atoms_over_3.6_angstrom_from_the_semiconductors": 16, "structure_from_the_learned_potential": {"lattice_angstrom": [[4.358, 4.358, 0.0], [-4.358, 4.358, 0.0], [-2.85, -1.481, 41.872]], "species": ["Al", "Al", "Al", "Al", "Al", "Al", "Al", "Ga", "Al", "Al", "Ga", "Ga", "Ga", "Al", "Sb", "Sb", "Al", "Al", "Sb", "Sb", "Ga", "Ga", "Sb", "Sb", "Al", "Al", "Sb", "Sb", "Ga", "Ga", "Sb", "Sb", "Al", "Al", "Sb", "Sb", "Ga", "Ga", "Sb", "Sb", "Al", "Al", "Sb", "Sb", "Al", "Ga", "Ga", "Ga", "Al", "Al", "Al", "Al", "Al", "Al", "Al", "Al", "Al", "Al", "Al", "Al", "Al", "Al", "Al", "Al", "Al", "Al", "Al", "Al", "Al", "Al"], "cartesian_positions_angstrom": [[1.67, 5.262, -19.123], [-1.704, 3.527, -19.118], [-0.014, 0.029, -19.109], [-0.89, 6.138, -19.092], [0.865, 2.648, -19.096], [0.898, 7.041, -17.107], [-2.583, 5.234, -17.071], [-0.945, 1.732, -17.099], [2.559, 3.557, -17.056], [-0.013, 4.382, -16.813], [-0.732, 6.478, -15.106], [0.708, 2.272, -15.092], [-4.338, 4.371, -14.006], [-0.004, 4.383, -13.803], [2.224, 4.437, -12.329], [-2.212, 4.287, -12.313], [-2.18, 6.544, -10.851], [2.179, 6.537, -10.71], [-0.032, 6.534, -9.234], [0.032, 2.185, -9.234], [0.0, 0.001, -7.7], [-0.001, 4.36, -7.694], [2.179, 4.358, -6.152], [-2.179, 4.358, -6.152], [2.179, 2.179, -4.608], [2.179, 6.537, -4.608], [0.0, 6.537, -3.064], [0.0, 2.179, -3.064], [0.0, 0.0, -1.532], [0.0, 4.358, -1.532], [2.179, 4.358, 0.0], [-2.179, 4.358, 0.0], [2.179, 2.179, 1.544], [2.179, 6.537, 1.544], [0.0, 6.537, 3.088], [0.0, 2.179, 3.088], [0.0, 0.0, 4.62], [0.0, 4.358, 4.62], [2.179, 4.358, 6.152], [-2.179, 4.358, 6.152], [2.133, 2.186, 7.69], [2.23, 6.531, 7.695], [0.002, 6.528, 9.139], [0.006, 2.211, 9.325], [0.045, 8.616, 10.847], [-0.032, 4.549, 10.972], [2.22, 4.43, 12.229], [-2.081, 5.338, 12.416], [-0.203, 2.175, 12.48], [1.471, 7.1, 12.596], [1.495, 2.952, 14.464], [-0.294, 6.379, 14.502], [-1.122, 3.781, 14.545], [-3.754, 4.64, 14.553], [2.388, 5.514, 14.636], [-2.869, 2.914, 16.61], [0.615, 4.666, 16.573], [-0.241, 2.049, 16.62], [3.233, 3.753, 16.598], [-2.015, 5.524, 16.582], [-0.252, 6.389, 18.655], [-1.123, 3.788, 18.643], [2.364, 5.525, 18.656], [1.496, 2.915, 18.65], [-3.743, 4.652, 18.657], [-1.989, 5.53, 20.689], [-2.862, 2.911, 20.698], [0.612, 4.65, 20.702], [-0.243, 2.029, 20.718], [3.23, 3.788, 20.718]]}, "structure_relaxed_in_r2scan": {"lattice_angstrom": [[4.358, 4.358, 0.0], [-4.358, 4.358, 0.0], [-2.972, -1.514, 42.234]], "species": ["Al", "Al", "Al", "Al", "Al", "Al", "Al", "Ga", "Al", "Al", "Ga", "Ga", "Ga", "Al", "Sb", "Sb", "Al", "Al", "Sb", "Sb", "Ga", "Ga", "Sb", "Sb", "Al", "Al", "Sb", "Sb", "Ga", "Ga", "Sb", "Sb", "Al", "Al", "Sb", "Sb", "Ga", "Ga", "Sb", "Sb", "Al", "Al", "Sb", "Sb", "Al", "Ga", "Ga", "Ga", "Al", "Al", "Al", "Al", "Al", "Al", "Al", "Al", "Al", "Al", "Al", "Al", "Al", "Al", "Al", "Al", "Al", "Al", "Al", "Al", "Al", "Al"], "cartesian_positions_angstrom": [[1.71, 5.281, -19.245], [-1.677, 3.521, -19.22], [0.011, 0.041, -19.214], [-0.86, 6.141, -19.176], [0.888, 2.66, -19.179], [0.881, 7.004, -17.035], [-2.606, 5.194, -17.064], [-0.958, 1.766, -17.0], [2.554, 3.612, -17.026], [-0.026, 4.36, -16.681], [-0.827, 6.504, -15.051], [0.769, 2.25, -15.016], [-4.354, 4.365, -13.914], [-0.033, 4.404, -13.754], [2.198, 4.444, -12.281], [-2.228, 4.274, -12.253], [-2.191, 6.542, -10.807], [2.172, 6.533, -10.647], [-0.042, 6.538, -9.197], [0.026, 2.182, -9.194], [-0.0, 0.001, -7.673], [-0.002, 4.361, -7.673], [2.179, 4.358, -6.152], [-2.179, 4.358, -6.152], [2.179, 2.179, -4.608], [2.179, 6.537, -4.608], [0.0, 6.537, -3.064], [0.0, 2.179, -3.064], [0.0, 0.0, -1.532], [0.0, 4.358, -1.532], [2.179, 4.358, 0.0], [-2.179, 4.358, 0.0], [2.179, 2.179, 1.544], [2.179, 6.537, 1.544], [0.0, 6.537, 3.088], [0.0, 2.179, 3.088], [0.0, 0.0, 4.62], [0.0, 4.358, 4.62], [2.179, 4.358, 6.152], [-2.179, 4.358, 6.152], [2.186, 2.184, 7.66], [2.233, 6.531, 7.674], [0.028, 6.515, 9.142], [0.046, 2.218, 9.247], [0.105, 8.654, 10.796], [0.035, 4.519, 10.944], [2.292, 4.402, 12.186], [-2.019, 5.39, 12.373], [-0.217, 2.185, 12.364], [1.471, 7.082, 12.49], [1.487, 2.94, 14.401], [-0.308, 6.369, 14.458], [-1.155, 3.758, 14.53], [-3.783, 4.609, 14.507], [2.345, 5.512, 14.617], [-2.923, 2.913, 16.722], [0.571, 4.664, 16.663], [-0.262, 2.039, 16.728], [3.184, 3.758, 16.706], [-2.042, 5.51, 16.626], [-0.292, 6.386, 18.796], [-1.183, 3.777, 18.788], [2.311, 5.509, 18.801], [1.435, 2.89, 18.776], [-3.79, 4.644, 18.805], [-2.067, 5.51, 20.86], [-2.932, 2.891, 20.91], [0.568, 4.63, 20.874], [-0.321, 2.028, 20.905], [3.183, 3.774, 20.891]]}}, {"contact_face": "(100)", "contact_strains_percent": [2.9, 2.9], "area_angstrom2": 76.0, "formula": "Al79Ga23Sb32", "electron_barrier_eV": 0.42, "hole_barrier_eV": 0.43, "interface_energy_J_per_m2": 0.85, "k_mesh": [4, 4, 1], "largest_force_eV_per_angstrom": 0.094, "relaxation_settled": true, "thickest_mixed_layer_angstrom": 0.0, "contact_atoms": 63, "contact_atoms_over_3.6_angstrom_from_the_semiconductors": 42, "structure_from_the_learned_potential": {"lattice_angstrom": [[8.716, 0.0, 0.0], [0.0, 8.716, 0.0], [-2.199, -2.031, 40.606]], "species": ["Al", "Al", "Al", "Al", "Al", "Al", "Al", "Al", "Al", "Al", "Al", "Al", "Al", "Al", "Al", "Al", "Al", "Al", "Ga", "Ga", "Ga", "Ga", "Ga", "Ga", "Sb", "Sb", "Sb", "Sb", "Al", "Al", "Al", "Al", "Sb", "Sb", "Sb", "Sb", "Ga", "Ga", "Ga", "Ga", "Sb", "Sb", "Sb", "Sb", "Al", "Al", "Al", "Al", "Sb", "Sb", "Sb", "Sb", "Ga", "Ga", "Ga", "Ga", "Sb", "Sb", "Sb", "Sb", "Al", "Al", "Al", "Al", "Sb", "Sb", "Sb", "Sb", "Ga", "Ga", "Ga", "Ga", "Sb", "Sb", "Sb", "Sb", "Al", "Al", "Al", "Al", "Sb", "Sb", "Sb", "Sb", "Ga", "Ga", "Ga", "Ga", "Ga", "Al", "Al", "Al", "Al", "Al", "Al", "Al", "Al", "Al", "Al", "Al", "Al", "Al", "Al", "Al", "Al", "Al", "Al", "Al", "Al", "Al", "Al", "Al", "Al", "Al", "Al", "Al", "Al", "Al", "Al", "Al", "Al", "Al", "Al", "Al", "Al", "Al", "Al", "Al", "Al", "Al", "Al", "Al", "Al", "Al"], "cartesian_positions_angstrom": [[1.484, 0.739, -17.974], [4.377, 0.746, -17.962], [7.274, 0.742, -17.972], [1.486, 3.648, -17.973], [4.378, 3.64, -17.96], [7.274, 3.645, -17.972], [1.472, 6.55, -17.948], [7.283, 6.551, -17.946], [4.378, 6.551, -17.887], [0.019, 8.109, -16.067], [0.02, 4.995, -16.068], [2.89, 2.193, -16.031], [5.864, 2.193, -16.03], [5.811, 8.018, -15.977], [2.942, 8.014, -15.976], [0.024, 2.194, -16.001], [2.946, 5.089, -15.971], [5.813, 5.088, -15.974], [7.372, 6.553, -14.218], [1.375, 6.549, -14.212], [4.364, 0.753, -14.067], [4.374, 3.633, -14.064], [0.009, 0.804, -13.742], [0.013, 3.588, -13.745], [2.246, 0.075, -12.371], [6.486, 0.082, -12.372], [6.49, 4.295, -12.365], [2.251, 4.294, -12.364], [6.532, 6.548, -10.846], [2.198, 6.544, -10.842], [2.189, 2.182, -10.698], [6.525, 2.186, -10.697], [0.004, 6.541, -9.293], [4.365, 6.54, -9.263], [-0.001, 2.181, -9.198], [4.357, 2.18, -9.173], [-0.0, -0.017, -7.694], [-0.001, 4.38, -7.694], [4.358, -0.019, -7.68], [4.358, 4.38, -7.681], [6.537, 8.716, -6.152], [6.537, 4.358, -6.152], [2.179, 0.0, -6.152], [2.179, 4.358, -6.152], [6.537, 6.537, -4.608], [6.537, 2.179, -4.608], [2.179, 6.537, -4.608], [2.179, 2.179, -4.608], [8.716, 6.537, -3.064], [0.0, 2.179, -3.064], [4.358, 6.537, -3.064], [4.358, 2.179, -3.064], [0.0, 0.0, -1.532], [0.0, 4.358, -1.532], [4.358, 0.0, -1.532], [4.358, 4.358, -1.532], [6.537, 8.716, 0.0], [6.537, 4.358, 0.0], [2.179, 0.0, 0.0], [2.179, 4.358, 0.0], [6.537, 6.537, 1.544], [6.537, 2.179, 1.544], [2.179, 6.537, 1.544], [2.179, 2.179, 1.544], [8.716, 6.537, 3.088], [0.0, 2.179, 3.088], [4.358, 6.537, 3.088], [4.358, 2.179, 3.088], [0.0, 0.0, 4.62], [0.0, 4.358, 4.62], [4.358, 0.0, 4.62], [4.358, 4.358, 4.62], [6.537, 8.716, 6.152], [6.537, 4.358, 6.152], [2.179, 0.0, 6.152], [2.179, 4.358, 6.152], [6.539, 6.534, 7.639], [6.532, 2.179, 7.678], [2.178, 6.523, 7.716], [2.177, 2.193, 7.743], [8.669, 2.253, 9.264], [4.397, 2.253, 9.269], [4.412, 6.459, 9.256], [8.664, 6.461, 9.259], [8.397, 0.017, 10.687], [4.669, 0.012, 10.687], [8.044, 4.365, 10.983], [5.028, 4.368, 10.986], [2.174, 7.476, 11.292], [6.529, 0.116, 12.667], [6.53, 5.946, 12.899], [6.531, 2.973, 12.905], [0.752, 3.086, 12.924], [3.591, 3.082, 12.927], [3.642, 5.902, 12.928], [0.703, 5.904, 12.93], [0.719, 0.228, 13.046], [3.627, 0.231, 13.048], [5.099, 7.436, 14.819], [7.964, 7.436, 14.819], [7.96, 1.608, 14.868], [5.106, 1.606, 14.868], [2.174, 4.529, 14.87], [7.966, 4.491, 14.864], [5.099, 4.49, 14.864], [2.174, 7.409, 14.883], [2.173, 1.65, 14.943], [6.533, 0.151, 16.812], [6.534, 5.972, 16.802], [6.534, 3.077, 16.824], [3.638, 0.152, 16.813], [3.648, 5.965, 16.803], [3.644, 3.073, 16.824], [0.712, 0.151, 16.814], [0.703, 5.965, 16.804], [0.707, 3.074, 16.825], [5.081, 7.42, 18.764], [5.084, 4.524, 18.767], [5.08, 1.613, 18.764], [2.177, 7.415, 18.742], [2.177, 4.524, 18.752], [2.176, 1.615, 18.747], [7.987, 7.42, 18.765], [7.983, 4.524, 18.768], [7.988, 1.614, 18.765], [3.621, 5.965, 20.711], [3.621, 3.075, 20.708], [3.613, 0.16, 20.695], [0.734, 5.964, 20.71], [0.734, 3.075, 20.708], [0.742, 0.16, 20.693], [6.535, 5.967, 20.706], [6.534, 3.07, 20.704], [6.536, 0.16, 20.709]]}, "structure_relaxed_in_r2scan": {"lattice_angstrom": [[8.716, 0.0, 0.0], [0.0, 8.716, 0.0], [-2.2, -2.027, 40.549]], "species": ["Al", "Al", "Al", "Al", "Al", "Al", "Al", "Al", "Al", "Al", "Al", "Al", "Al", "Al", "Al", "Al", "Al", "Al", "Ga", "Ga", "Ga", "Ga", "Ga", "Ga", "Sb", "Sb", "Sb", "Sb", "Al", "Al", "Al", "Al", "Sb", "Sb", "Sb", "Sb", "Ga", "Ga", "Ga", "Ga", "Sb", "Sb", "Sb", "Sb", "Al", "Al", "Al", "Al", "Sb", "Sb", "Sb", "Sb", "Ga", "Ga", "Ga", "Ga", "Sb", "Sb", "Sb", "Sb", "Al", "Al", "Al", "Al", "Sb", "Sb", "Sb", "Sb", "Ga", "Ga", "Ga", "Ga", "Sb", "Sb", "Sb", "Sb", "Al", "Al", "Al", "Al", "Sb", "Sb", "Sb", "Sb", "Ga", "Ga", "Ga", "Ga", "Ga", "Al", "Al", "Al", "Al", "Al", "Al", "Al", "Al", "Al", "Al", "Al", "Al", "Al", "Al", "Al", "Al", "Al", "Al", "Al", "Al", "Al", "Al", "Al", "Al", "Al", "Al", "Al", "Al", "Al", "Al", "Al", "Al", "Al", "Al", "Al", "Al", "Al", "Al", "Al", "Al", "Al", "Al", "Al", "Al", "Al"], "cartesian_positions_angstrom": [[1.491, 0.761, -17.95], [4.375, 0.758, -17.958], [7.259, 0.762, -17.95], [1.494, 3.609, -17.951], [4.375, 3.603, -17.964], [7.258, 3.609, -17.951], [1.467, 6.547, -17.91], [7.282, 6.547, -17.909], [4.375, 6.545, -17.855], [0.016, 8.157, -16.1], [0.017, 4.926, -16.106], [2.881, 2.184, -16.012], [5.868, 2.184, -16.012], [5.806, 8.052, -16.01], [2.942, 8.052, -16.009], [0.018, 2.186, -16.037], [2.943, 5.033, -16.021], [5.806, 5.032, -16.021], [7.35, 6.536, -14.37], [1.395, 6.535, -14.368], [4.366, 0.736, -14.092], [4.368, 3.64, -14.096], [0.008, 0.818, -13.747], [0.009, 3.562, -13.751], [2.25, 0.092, -12.359], [6.48, 0.092, -12.361], [6.48, 4.304, -12.369], [2.253, 4.304, -12.368], [6.532, 6.552, -10.837], [2.191, 6.552, -10.835], [2.188, 2.197, -10.7], [6.532, 2.197, -10.701], [0.002, 6.544, -9.269], [4.361, 6.546, -9.255], [0.002, 2.187, -9.188], [4.36, 2.19, -9.168], [0.0, -0.012, -7.692], [0.0, 4.383, -7.69], [4.359, -0.011, -7.683], [4.358, 4.384, -7.68], [6.537, 8.716, -6.152], [6.537, 4.358, -6.152], [2.179, 0.0, -6.152], [2.179, 4.358, -6.152], [6.537, 6.537, -4.608], [6.537, 2.179, -4.608], [2.179, 6.537, -4.608], [2.179, 2.179, -4.608], [8.716, 6.537, -3.064], [0.0, 2.179, -3.064], [4.358, 6.537, -3.064], [4.358, 2.179, -3.064], [0.0, 0.0, -1.532], [0.0, 4.358, -1.532], [4.358, 0.0, -1.532], [4.358, 4.358, -1.532], [6.537, 8.716, 0.0], [6.537, 4.358, 0.0], [2.179, 0.0, 0.0], [2.179, 4.358, 0.0], [6.537, 6.537, 1.544], [6.537, 2.179, 1.544], [2.179, 6.537, 1.544], [2.179, 2.179, 1.544], [8.716, 6.537, 3.088], [0.0, 2.179, 3.088], [4.358, 6.537, 3.088], [4.358, 2.179, 3.088], [0.0, 0.0, 4.62], [0.0, 4.358, 4.62], [4.358, 0.0, 4.62], [4.358, 4.358, 4.62], [6.537, 8.716, 6.152], [6.537, 4.358, 6.152], [2.179, 0.0, 6.152], [2.179, 4.358, 6.152], [6.536, 6.541, 7.661], [6.536, 2.179, 7.687], [2.178, 6.529, 7.73], [2.178, 2.191, 7.755], [8.662, 2.262, 9.29], [4.41, 2.26, 9.291], [4.409, 6.472, 9.289], [8.663, 6.473, 9.289], [8.314, 0.027, 10.734], [4.755, 0.025, 10.735], [8.063, 4.371, 11.025], [5.005, 4.371, 11.025], [2.174, 7.435, 11.451], [6.534, 0.114, 12.775], [6.532, 5.93, 12.928], [6.533, 3.004, 12.935], [0.748, 3.058, 12.963], [3.601, 3.058, 12.962], [3.682, 5.86, 12.978], [0.666, 5.861, 12.978], [0.703, 0.242, 13.066], [3.646, 0.243, 13.066], [5.099, 7.417, 14.818], [7.966, 7.417, 14.819], [7.96, 1.618, 14.863], [5.104, 1.618, 14.863], [2.175, 4.508, 14.86], [7.955, 4.484, 14.887], [5.11, 4.483, 14.886], [2.174, 7.395, 14.85], [2.174, 1.641, 14.927], [6.532, 0.146, 16.786], [6.533, 5.976, 16.778], [6.533, 3.058, 16.811], [3.635, 0.152, 16.777], [3.639, 5.947, 16.779], [3.642, 3.082, 16.802], [0.714, 0.151, 16.777], [0.711, 5.947, 16.779], [0.707, 3.082, 16.802], [5.08, 7.405, 18.736], [5.074, 4.529, 18.769], [5.064, 1.619, 18.749], [2.175, 7.395, 18.706], [2.175, 4.521, 18.753], [2.175, 1.635, 18.714], [7.986, 7.405, 18.736], [7.992, 4.529, 18.769], [8.002, 1.619, 18.749], [3.619, 5.962, 20.698], [3.611, 3.07, 20.702], [3.618, 0.159, 20.666], [0.733, 5.962, 20.697], [0.741, 3.07, 20.702], [0.733, 0.158, 20.667], [6.534, 5.98, 20.685], [6.534, 3.061, 20.69], [6.533, 0.153, 20.682]]}}, {"contact_face": "(311)", "contact_strains_percent": [2.9, -6.9], "area_angstrom2": 38.0, "formula": "Al35Ga12Sb16", "electron_barrier_eV": 0.6, "hole_barrier_eV": 0.25, "interface_energy_J_per_m2": 0.86, "rough_electron_barriers_at_the_semiconductors_upper_and_lower_faces_from_the_field_in_its_middle_eV": [0.67, 0.53], "k_mesh": [4, 4, 1], "largest_force_eV_per_angstrom": 0.042, "relaxation_settled": true, "thickest_mixed_layer_angstrom": 0.0, "contact_atoms": 27, "contact_atoms_over_3.6_angstrom_from_the_semiconductors": 12, "structure_from_the_learned_potential": {"lattice_angstrom": [[4.358, 4.358, 0.0], [-4.358, 4.358, 0.0], [-2.191, 1.535, 38.734]], "species": ["Al", "Al", "Al", "Al", "Al", "Al", "Ga", "Al", "Ga", "Al", "Ga", "Sb", "Sb", "Al", "Al", "Sb", "Sb", "Ga", "Ga", "Sb", "Sb", "Al", "Al", "Sb", "Sb", "Ga", "Ga", "Sb", "Sb", "Al", "Al", "Sb", "Sb", "Ga", "Ga", "Sb", "Sb", "Al", "Al", "Sb", "Sb", "Ga", "Al", "Ga", "Ga", "Al", "Al", "Al", "Al", "Al", "Al", "Al", "Al", "Al", "Al", "Al", "Al", "Al", "Al", "Al", "Al", "Al", "Al"], "cartesian_positions_angstrom": [[1.473, 1.748, -17.813], [-1.366, 1.75, -17.811], [0.046, 6.126, -17.802], [1.523, 4.146, -16.579], [-1.426, 4.153, -16.566], [0.056, 8.492, -16.514], [1.543, 6.54, -15.337], [0.053, 2.216, -15.296], [-1.435, 6.567, -15.309], [0.019, 4.625, -14.049], [0.001, 0.055, -13.826], [-2.12, 4.341, -12.332], [2.137, 4.351, -12.319], [-2.196, 6.521, -10.782], [-2.16, 2.172, -10.772], [-0.001, 6.545, -9.249], [0.003, 2.177, -9.216], [-0.001, -0.006, -7.69], [-0.0, 4.37, -7.696], [2.179, 4.358, -6.152], [-2.179, 4.358, -6.152], [2.179, 2.179, -4.608], [2.179, 6.537, -4.608], [0.0, 6.537, -3.064], [0.0, 2.179, -3.064], [0.0, 0.0, -1.532], [0.0, 4.358, -1.532], [2.179, 4.358, 0.0], [-2.179, 4.358, 0.0], [2.179, 2.179, 1.544], [2.179, 6.537, 1.544], [0.0, 6.537, 3.088], [0.0, 2.179, 3.088], [0.0, 0.0, 4.62], [0.0, 4.358, 4.62], [2.179, 4.358, 6.152], [-2.179, 4.358, 6.152], [2.177, 2.169, 7.679], [2.177, 6.545, 7.719], [-0.031, 6.53, 9.241], [0.027, 2.126, 9.24], [0.055, 4.319, 10.789], [4.286, 4.322, 10.892], [-2.139, 4.434, 12.069], [2.121, 4.872, 12.256], [-0.59, 2.487, 13.166], [0.661, 6.901, 13.193], [2.225, 2.403, 13.261], [0.792, 4.45, 14.661], [3.636, 4.453, 14.665], [-2.13, 4.4, 14.72], [-0.675, 2.472, 15.961], [2.213, 2.448, 15.99], [0.751, 6.831, 15.969], [-3.601, 4.848, 17.213], [-0.686, 4.851, 17.218], [2.217, 4.856, 17.164], [-2.14, 2.87, 18.441], [0.774, 2.883, 18.437], [-0.698, 7.241, 18.442], [-0.682, 0.903, 19.68], [-2.142, 5.272, 19.69], [0.761, 5.262, 19.683]]}, "structure_relaxed_in_r2scan": {"lattice_angstrom": [[4.358, 4.358, 0.0], [-4.358, 4.358, 0.0], [-2.209, 1.32, 39.195]], "species": ["Al", "Al", "Al", "Al", "Al", "Al", "Ga", "Al", "Ga", "Al", "Ga", "Sb", "Sb", "Al", "Al", "Sb", "Sb", "Ga", "Ga", "Sb", "Sb", "Al", "Al", "Sb", "Sb", "Ga", "Ga", "Sb", "Sb", "Al", "Al", "Sb", "Sb", "Ga", "Ga", "Sb", "Sb", "Al", "Al", "Sb", "Sb", "Ga", "Al", "Ga", "Ga", "Al", "Al", "Al", "Al", "Al", "Al", "Al", "Al", "Al", "Al", "Al", "Al", "Al", "Al", "Al", "Al", "Al", "Al"], "cartesian_positions_angstrom": [[1.478, 1.822, -17.868], [-1.355, 1.84, -17.862], [0.057, 6.217, -17.835], [1.51, 4.192, -16.513], [-1.392, 4.215, -16.478], [0.049, 8.541, -16.432], [1.528, 6.603, -15.282], [0.063, 2.262, -15.216], [-1.436, 6.636, -15.211], [0.022, 4.669, -13.97], [-0.005, 0.119, -13.762], [-2.121, 4.33, -12.298], [2.132, 4.342, -12.274], [-2.203, 6.51, -10.738], [-2.161, 2.166, -10.726], [-0.006, 6.538, -9.22], [-0.0, 2.171, -9.183], [-0.001, -0.011, -7.671], [0.0, 4.364, -7.678], [2.179, 4.358, -6.152], [-2.179, 4.358, -6.152], [2.179, 2.179, -4.608], [2.179, 6.537, -4.608], [0.0, 6.537, -3.064], [0.0, 2.179, -3.064], [0.0, 0.0, -1.532], [0.0, 4.358, -1.532], [2.179, 4.358, 0.0], [-2.179, 4.358, 0.0], [2.179, 2.179, 1.544], [2.179, 6.537, 1.544], [0.0, 6.537, 3.088], [0.0, 2.179, 3.088], [0.0, 0.0, 4.62], [0.0, 4.358, 4.62], [2.179, 4.358, 6.152], [-2.179, 4.358, 6.152], [2.182, 2.176, 7.667], [2.177, 6.549, 7.705], [-0.028, 6.55, 9.233], [0.028, 2.153, 9.224], [0.063, 4.346, 10.762], [4.298, 4.354, 10.858], [-2.134, 4.381, 12.062], [2.139, 4.81, 12.236], [-0.567, 2.424, 13.014], [0.684, 6.834, 13.086], [2.236, 2.346, 13.169], [0.806, 4.339, 14.566], [3.634, 4.355, 14.572], [-2.109, 4.298, 14.645], [-0.654, 2.384, 15.995], [2.22, 2.32, 15.989], [0.744, 6.737, 15.993], [-3.614, 4.74, 17.332], [-0.677, 4.751, 17.354], [2.212, 4.736, 17.183], [-2.152, 2.722, 18.634], [0.768, 2.776, 18.685], [-0.7, 7.131, 18.701], [-0.676, 0.779, 19.991], [-2.147, 5.137, 20.023], [0.74, 5.139, 20.011]]}}], "notes_on_the_results": {"notes": ["along (001) this ordered alloy is a stack of pure planes, and the search tried only three of each face's four endings, so which parent compound's layer meets the contact, and a surplus of up to a plane, may come from that limit or from only a slight preference"]}, "run_times": ["structure search with the learned potential PET-MAD, 3 runs (63 to 134 atoms): 289 to 694 s each on 16 vCPUs (Intel Xeon).", "r²SCAN relaxation of a contact's cell in our DFT code, 3 runs (63 to 134 atoms): 43 to 78 s each on 16 vCPUs (AMD EPYC).", "r²SCAN single point of a contact's cell in our DFT code, 3 runs (63 to 134 atoms): 20 to 780 s each on 16 vCPUs (AMD EPYC, Intel Xeon).", "r²SCAN single point of the bulk semiconductor in our DFT code (4 atoms): 7 s on 16 vCPUs (Intel Xeon).", "r²SCAN single points of the bulk references in our DFT code, 3 runs (2 to 4 atoms): 5 to 8 s each on 8 vCPUs (AMD EPYC).", "r²SCAN single points of the bulk references in our DFT code (1 atoms): 5 s on 16 vCPUs (AMD EPYC)."]}